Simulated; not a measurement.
{"formula": "Rb2(SH)I", "space_group": "P2_1/m", "property": "relaxed structure and formation energy", "method": {"name": "r²SCAN+rVV10", "program": "dft"}, "notes": ["The values with spin–orbit coupling rest on a further run, with no atom moved. All the others leave it out.", "The hull is built from a list of measured and predicted phases of these elements, in the same method. Most of those were relaxed by a learned potential and then loosely by DFT, which in a few left the potential's cell as it was.", "The formation energy leaves out zero-point energy, which matters with so much hydrogen.", "A label such as Rb1 counts that element's sites, in the structure's order.", "Our list of phases has no other structure of this formula, so none was compared.", "The gap in r²SCAN+rVV10 is typically 20 to 30% too narrow, by our tests."], "caution": "Some of these results are doubtful; see the notes after them.", "structure": {"cell": {"a": 7.11, "b": 5.168, "c": 9.53, "beta": 99.32}, "sites": [["Rb", "2e", 0.2142, 0.25, 0.3559], ["Rb", "2e", 0.2658, 0.25, 0.9039], ["H", "2e", 0.6347, 0.25, 0.7576], ["S", "2e", 0.7684, 0.25, 0.8752], ["I", "2e", 0.7171, 0.25, 0.3675]], "relaxed_in": "r²SCAN+rVV10", "before_relaxation": {"source": "a calculated one, made by putting other elements into a structure from the Materials Project or the Crystallography Open Database and relaxing it with the learned potential PET-OMat", "space_group": "P2_1/m", "cell": {"a": 7.863, "b": 5.176, "c": 9.801, "beta": 107.44}, "sites": [["Rb", "2e", 0.2123, 0.25, 0.396], ["Rb", "2e", 0.2415, 0.25, 0.9579], ["H", "2e", 0.6235, 0.25, 0.7695], ["S", "2e", 0.8018, 0.25, 0.8317], ["I", "2e", 0.6982, 0.25, 0.3075]]}}, "values": {"formation_energy_eV_per_atom": -1.228, "energy_above_hull_meV_per_atom": 13, "cohesive_energy_eV_per_atom": 2.93, "band_gap_eV": 3.91, "gap_is_direct": true, "least_direct_gap_eV": 3.91, "density_g_per_cm3": 3.18, "volume_Å3_per_atom": 34.56, "magnetic_order": "none", "formation_energy_with_spin_orbit_eV_per_atom": -1.223, "band_gap_with_spin_orbit_eV": 3.84, "least_direct_gap_with_spin_orbit_eV": 3.84, "dimensions_of_bonding": 3, "is_polar": false, "nearest_neighbours_Å": {"H–S": 1.35, "Rb–S": 3.37, "Rb–I": 3.55}, "neighbours": {"Rb1": "2 S at 3.41 Å and 4 I (1 at 3.55, 1 at 3.56 and 2 at 3.67 Å) [RbS₂I₄ octahedron, angles 83 to 99°]", "Rb2": "4 S (2 at 3.37, 1 at 3.50 and 1 at 3.63 Å) and 2 I at 3.67 Å [RbS₄I₂ octahedron, angles 79 to 103°]", "H": "1 S at 1.35 Å, facing 2 I at 3.66 Å (S–H···I 129°, beyond van der Waals contact)", "S": "1 H at 1.35 Å and 6 Rb at 3.37 to 3.63 Å", "I": "6 Rb (1 at 3.55, 1 at 3.56 and 4 at 3.67 Å)"}, "lowest_mixture_of_other_formulas": [{"formula": "RbSH", "space_group": "I4/m", "share_of_atoms": 0.6, "formation_energy_eV_per_atom": -0.928, "structure_is_by_analogy": true}, {"formula": "RbI", "space_group": "Fm-3m", "share_of_atoms": 0.4, "formation_energy_eV_per_atom": -1.71, "structure_is_from": "the Materials Project"}], "energy_above_that_mixture_meV_per_atom": 13}, "notes_on_the_results": {"notes": ["DFT reaches this structure both by itself and after a learned potential has taken the relaxation's first steps. No distortion of lower symmetry was looked for, except any that an order of spins or orbitals brings, so the crystal may be unstable against one.", "The crystal's relaxation moved far from the starting structure.", "The formation energy is relative to bcc Rb, H₂ molecules, orthorhombic S₈ and solid I₂.", "No moments survive from a start with parallel spins.", "The band gap is direct, at Γ."], "on_the_method": {"known_error": "On compounds with a large volume per atom in our tests, it missed measured formation enthalpies by 0.06 eV per atom and volumes by 1.7% on average. Its competing phases and elements may have used any of our builds. Put on one zero, their energies agreed within 0.13 meV per atom in nine of ten, but about one magnetic run in fifty ended in another state."}}, "run_times": {"relaxation_and_ground_state": ["r²SCAN+rVV10 single point (10 atoms, 32 k-points, spin-polarised): 3 s on one H100 GPU.", "r²SCAN+rVV10 single point, 3 runs (10 atoms): from 5 s (18 k-points) to 11 s (32 k-points, spin-polarised) on 4 vCPUs (AMD EPYC 9R45), summing to 24 s.", "r²SCAN+rVV10 relaxation, 3 runs (10 atoms): from 5 s (18 k-points, 2 steps) to 19 s (32 k-points, 7 steps) on 4 vCPUs, summing to 42 s.", "r²SCAN+rVV10 single point with band energies, 2 runs (10 atoms, 36 k-points): 16 s (bands at 5 k-points) and 22 s (bands at 84 k-points) on 4 vCPUs (Intel Xeon).", "r²SCAN+rVV10+SOC single point with band energies (10 atoms, 18 k-points, bands at 12 k-points): 19 s on 4 vCPUs (Intel Xeon 6975P-C).", "Together these used 8.2 vCPU-minutes and 3 s of an H100."]}}